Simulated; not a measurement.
{"formula": "MgAgP", "space_group": "P6_3/mmc", "property": "optical response and colour of a metal", "method": {"name": "r²SCAN", "program": "dft", "known_error": "In our tests on 21 metals, its reflectance near 633 nm missed the measured one by 4 percentage points in the median, but by 19 to 28 in copper, TiN and AuAl₂, and in an earlier test by 38 in VN."}, "notes": ["The spectrum is that of independent particles, without local fields or spin–orbit coupling. The free electrons' damping isn't calculated, but taken as 0.1 eV. The transitions between bands are smeared by 0.1 eV, and their lifetimes, which would smooth peaks and dips, are left out.", "A reflectance is a flat surface's at normal incidence, and the colour is that of its mirror reflection in daylight. They and ε are means over polarisations. The film is free-standing and has that mean ε, and the sunlight is AM1.5G. The sphere is far smaller than the wavelength, and a value for a range is a mean over photon energy.", "r²SCAN puts the filled d bands of Ag too high, so any transitions from them begin too low, in a true metal by some tenths of an eV."], "caution": "Some of these results are doubtful; see the notes after them.", "structure": {"cell": {"a": 4.246, "c": 6.95}, "sites": [["Mg", "2a", 0, 0, 0], ["Ag", "2c", "1/3", "2/3", 0.25], ["P", "2d", "1/3", "2/3", 0.75]], "relaxed_in": "r²SCAN", "starting_structure": "a guess, made by putting other elements into another crystal's structure, and relaxing or resizing it with learned potentials"}, "values": {"unscreened_plasma_energy_of_free_electrons_eV": null, "polarisation_of_plasmon_and_onset": "none, as they are those of the mean ε", "lowest_plasmon_eV": null, "interband_onset_eV": null, "reflectance_percent": {"450 nm": 49, "550 nm": 50, "633 nm": 46, "650 nm": 45}, "permittivity_at_633_nm": {"ε1": 19, "ε2": 15}, "interband_ε2": {"0.5 eV": 7.4, "0.75 eV": 7.3, "1 eV": 7.9, "1.25 eV": 6.0, "1.5 eV": 7.0, "2 eV": 16, "3 eV": 15, "5 eV": 8.7}, "colour_CIELAB": {"L*": 75, "a*": -3, "b*": 0, "C*": 3}, "sunlight_absorbed_by_an_opaque_piece_percent": 56, "daylight_through_a_10_nm_film_percent": 22, "width_of_hyperbolic_range_eV": 0.0, "absorption_of_a_small_sphere_in_water_um2_per_um3": {"400 to 700 nm": 9.8, "700 to 1350 nm": 2.2}, "mean_interband_ε2_from_800_to_2500_nm": 7.0}, "ground_state": {"method": "r²SCAN", "program": "dft", "energy_above_hull_meV_per_atom": 284, "magnetic_order": "none"}, "notes_on_the_results": {"notes": ["In this method it is a semimetal, whose few free carriers depend on how the Fermi level is smeared. Their plasma energy comes out about 0.4 eV (0.5 across c and 0.3 along c), which is too rough to count as a value, and the plasmon gets none either.", "Up to 8 eV, the mean ε₂ of the transitions between bands has a local peak of 20 at 2.3 eV. It is already over 1 at 0.3 eV, the lowest energy that is looked at, so no onset is given.", "At 633 nm, by axis, ε is 18 + 9.8i across c and 21 + 25i along c. Depending on the polarisation, it reflects 42% across c and 53% along c, a contrast of 11 points.", "The absorption of a small sphere of it in water has no strong, clear peak between 0.5 and 5 eV, but rises to 59 μm² per μm³ by 5 eV. The sphere's plasmon needs ε₁ near −3.5 and a small ε₂.", "From 2.32 eV to 3.15 eV, ε₁ is negative for one polarisation and positive for another, and that is the widest of several such stretches. But to count as hyperbolic it has to be larger in size than ε₂ in both, and no such range is 0.05 eV wide. Within that stretch it comes nearest at 2.88 eV, where ε is 11 + 18i across c and −4.6 + 11i along c.", "The remaining notes are on the crystal's structure and ground state.", "Another structure of this formula, one built by analogy with a form of MgCuP, in space group Pnma, lies 160 meV per atom below the crystal.", "The ground state's bands, in r²SCAN, touch or overlap only slightly, and that functional can close a real gap."]}, "run_times": {"this_property": ["r²SCAN single point with independent-particle optics (6 atoms, 700 k-points, 68 bands, k·p interpolation between the k-points): 28 s on 4 vCPUs (Intel Xeon)."]}}